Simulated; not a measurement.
{"formula": "Na2Li2TcO4", "space_group": "C2/m", "property": "altermagnetism and spin splitting", "method": {"name": "r²SCAN", "program": "dft", "known_error": "Its classing of a given order agreed with a second analysis for all 137 antiferromagnets in our tests, so it is as sure as the calculated order and structure."}, "notes": ["These values belong to the calculated collinear order, which may well not be the real one, and another order would have others.", "In the calculated order, spins are opposed in half of the Tc–Tc pairs at 3.11 Å. The real crystal's pattern can be another.", "The remaining notes are on the crystal's structure and ground state.", "r²SCAN can choose the wrong magnetic order, or give one to a crystal that really has none."], "caution": "The crystal's structure or ground state is in some doubt; see the notes after the results.", "values": {"is_altermagnet": false, "largest_spin_moment_within_a_sphere_μB": 1.7}, "structure": {"cell": {"a": 10.764, "b": 3.109, "c": 7.689, "beta": 128.35}, "sites": [["Na", "4i", 0.1736, 0, 0.7853], ["Li", "4i", 0.3441, 0, 0.6213], ["Tc", "2a", 0, 0, 0], ["O", "4i", 0.2154, 0, 0.3022], ["O", "4i", 0.4376, 0, 0.111]], "relaxed_in": "r²SCAN", "starting_structure": "a calculated one from the Alexandria database"}, "ground_state": {"method": "r²SCAN", "program": "dft", "energy_above_hull_meV_per_atom": 21, "magnetic_order": "antiferromagnetic"}, "notes_on_the_results": {"notes": ["It isn't an altermagnet, since a translation takes one spin's atoms to the other's, which makes the two spins' bands the same at every k-point. None of the orders that were searched is one.", "The remaining notes are on the crystal's structure and ground state.", "In its magnetic order, a distortion shifts atoms by up to 0.03 Å, which is averaged out in the structure that is given.", "Without a U, the gap in r²SCAN of a compound with moments on an open d shell can be several times too narrow."]}}